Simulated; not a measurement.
{"formula": "C15H14N2O2", "space_group": "P-1", "property": "band gap", "method": {"name": "HSE06, without phonons or spin–orbit coupling, but for the values that name the coupling", "program": "dft", "known_error": "In our tests on crystals of molecules or rare-gas atoms, HSE06's gap was 2 to 4.6 eV narrower than our G₀W₀'s and 3.8 narrower than one measured band gap, though 0.3 above one edge of absorption."}, "notes": ["Coordinates of k are in the reciprocal axes of the conventional cell."], "values": {"band_gap_eV": 4.43, "gap_type": "indirect", "valence_top_at": "zone-boundary point k = (0.5, 0, 0)", "conduction_bottom_at": "Γ", "least_direct_gap_eV": 4.53, "least_direct_gap_at": "Γ", "band_gap_with_spin_orbit_eV": 4.43}, "structure": {"cell": {"a": 7.698, "b": 8.376, "c": 10.456, "alpha": 70.55, "beta": 83.23, "gamma": 73.96}, "sites": [["C", "2i", 0.0258, 0.2154, 0.3583], ["C", "2i", 0.0422, 0.2951, 0.0726], ["C", "2i", 0.0453, 0.2008, 0.7492], ["C", "2i", 0.11, 0.3445, 0.6733], ["C", "2i", 0.1188, 0.6624, 0.8575], ["C", "2i", 0.1284, 0.6994, 0.7169], ["C", "2i", 0.1537, 0.0616, 0.8445], ["C", "2i", 0.1898, 0.172, 0.2895], ["C", "2i", 0.197, 0.212, 0.1491], ["C", "2i", 0.2856, 0.3478, 0.6911], ["C", "2i", 0.3225, 0.6367, 0.675], ["C", "2i", 0.3286, 0.0653, 0.8619], ["C", "2i", 0.3962, 0.207, 0.7846], ["C", "2i", 0.402, 0.7844, 0.5829], ["C", "2i", 0.4181, 0.5599, 0.8124], ["H", "2i", 0.0197, 0.1846, 0.4678], ["H", "2i", 0.0475, 0.3242, 0.9635], ["H", "2i", 0.0242, 0.4532, 0.6009], ["H", "2i", 0.0913, 0.8007, 0.2656], ["H", "2i", 0.1015, 0.9516, 0.9053], ["H", "2i", 0.313, 0.1079, 0.3453], ["H", "2i", 0.3254, 0.1787, 0.0972], ["H", "2i", 0.3236, 0.5507, 1.0106], ["H", "2i", 0.3337, 0.8392, 0.4865], ["H", "2i", 0.3904, 0.5595, 0.4227], ["H", "2i", 0.4125, 0.9564, 0.9364], ["H", "2i", 0.3798, 0.8873, 0.6298], ["H", "2i", 0.4533, 0.2647, 0.4343], ["H", "2i", 0.4664, 0.7905, 0.2041], ["O", "2i", 0.2803, 0.5661, 0.4819], ["O", "2i", 0.4192, 0.5068, 0.1729], ["N", "2i", 0.2916, 0.5827, 0.9107], ["N", "2i", 0.3597, 0.493, 0.6131]], "relaxed_in": "r²SCAN+rVV10", "starting_structure": "a measured one from the Crystallography Open Database"}, "ground_state": {"method": "r²SCAN+rVV10", "program": "dft", "energy_above_hull_meV_per_atom": 228, "band_gap_eV": 3.58, "magnetic_order": "none"}, "notes_on_the_results": {"notes": ["Spin–orbit coupling doesn't change the gap in r²SCAN on this structure, and so is taken not to change HSE06's.", "The remaining notes are on the crystal's structure and ground state.", "Its volume ends 8% smaller than in the measured structure from which it began. The calculation leaves out thermal and zero-point expansion."]}, "run_times": {"this_property": ["HSE06 single point with band energies (66 atoms, 12 k-points, bands at 6 k-points): 25 s on 32 vCPUs (Intel Xeon).", "r²SCAN single point, 2 runs (66 atoms): 14 s (75 k-points) and 19 s (18 k-points) on 16 vCPUs.", "r²SCAN single point with band energies, 3 runs (66 atoms, 18 k-points): from 23 s (bands at 37 k-points) to 53 s (bands at 94 k-points) on 16 vCPUs (Intel Xeon), summing to 99 s.", "r²SCAN+SOC single point with band energies (66 atoms, 18 k-points, with a search for the band edges over many further k-points): 37 s on 16 vCPUs (Intel Xeon).", "Together these used 58 vCPU-minutes.", "Of these, the runs added for a study of the band edges with spin–orbit coupling (methods run: r²SCAN, r²SCAN+SOC) used 45 vCPU-minutes.", "A calculation may also rest on runs that weren't added for it."]}}